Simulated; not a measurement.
{"formula": "BaIr2PdGa4", "space_group": "R-3m", "property": "Bader charges", "method": {"name": "r²SCAN, with Bader's analysis of the density", "program": "our DFT code", "known_error": "In our tests on over 100 crystals, our DFT code's and VASP's mean charges of an element differed by 0.01 e in the median, and by about 0.3 e at most, in perchlorates, where our DFT code's match a calculation with all the electrons."}, "notes": ["Sites are numbered by element in the order of the structure's list, and are given only where an element's atoms differ by 0.05 e or more.", "A Bader charge is not an oxidation state: in a salt it's usually smaller, and in an alloy it also counts how the atoms share the space.", "Our own script averages the atoms' charges, and gives any maximum of the density on a bond between two like atoms of a non-metal or metalloid to those atoms.", "Electrons between the atoms, as in an electride, count as an atom's unless the density has a maximum there.", "The values leave out spin–orbit coupling."], "values": {"mean_charges_e": {"Ba": 1.2, "Ir": -1.24, "Pd": -0.37, "Ga": 0.41}, "charges_of_unlike_sites_e": {"Ga1": 0.71, "Ga2": 0.12}, "mean_basin_volumes_Å3": {"Ba": 28.5, "Ir": 23.7, "Pd": 15.2, "Ga": 15.2}}, "structure": {"cell": {"a": 4.268, "c": 28.902}, "sites": [["Ba", "3a", 0, 0, 0], ["Ir", "6c", 0, 0, 0.2247], ["Pd", "3b", 0, 0, 0.5], ["Ga", "6c", 0, 0, 0.1326], ["Ga", "6c", 0, 0, 0.4108]], "relaxed_in": "r²SCAN", "starting_structure": "a calculated one from the Alexandria database"}, "ground_state": {"method": "r²SCAN", "program": "our DFT code", "energy_above_hull_meV_per_atom": 82, "magnetic_order": "none"}, "run_times": {"this_property": ["Our DFT code, r²SCAN single point with Bader charges (8 atoms, 722 k-points): 26 s on 4 vCPUs (Intel Xeon)."]}}